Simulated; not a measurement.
{"formula": "Rh2Te2BrCl", "space_group": "Cm", "property": "refractive index and optical absorption", "method": {"name": "r²SCAN+rVV10 by independent particles, moved to HSE06's gap, without excitons, local fields, phonons or spin–orbit coupling", "program": "dft", "known_error": "In our tests on 54 crystals with direct gaps over 1.2 eV, it missed the refractive index measured below the gap by 3% on average, while Abbe numbers were about a quarter too high, and absorption near the edge was often only half the measured."}, "notes": ["Local fields would lower the index and the absorption most for light polarised perpendicular to its layers. In our tests on four layered semiconductors, that index less the one within the layers was 0.2 to 0.6 too high, so a large birefringence may be half the real one, and a small one many times too small or of the wrong sign. If p, d or f levels of Te form a band edge, spin–orbit coupling mixes them, which can brighten a weak or forbidden transition, though not one that parity forbids, and can shrink the spread between polarisations.", "The onsets share the error of HSE06's gap. In our tests on 13 compounds of Ru, Rh or Os without moments, to which it gave under 2.3 eV, HSE06's gap was always wider than the measured one, by 0.35 eV on average.", "Coordinates of k are in the reciprocal axes of the conventional cell."], "caution": "Some of these results are doubtful; see the notes after them.", "structure": {"cell": {"a": 13.213, "b": 3.697, "c": 6.727, "beta": 117.88}, "sites": [["Rh", "2a", 0, 0, 0], ["Rh", "2a", 0.5026, 0, 0.4986], ["Te", "2a", 0.1142, 0, 0.7788], ["Te", "2a", 0.3867, 0, 0.7195], ["Br", "2a", 0.6283, 0, 0.2906], ["Cl", "2a", 0.8872, 0, 0.2185]], "relaxed_in": "r²SCAN+rVV10", "starting_structure": "a calculated one from the Open Quantum Materials Database"}, "values": {"refractive_index_at_long_wavelengths": 3.22, "electronic_permittivity": 10.3, "refractive_index_at_589_nm": 4.27, "refractive_index_at_589_nm_by_polarisation": {"at 57° from a": 3.67, "along b": 4.12, "at 29° from c": 4.93}, "birefringence_at_long_wavelengths": 0.489, "birefringence_at_589_nm": 1.267, "abbe_number": null, "onset_of_direct_absorption_at_1_per_μm_eV": 1.71, "onset_above_band_gap_eV": 0.21, "onset_of_direct_absorption_at_10_per_μm_eV": 2.1, "direct_absorption_at_589_nm_per_μm": 10, "efficiency_of_an_ideal_solar_cell_0.5_μm_thick_by_direct_absorption_percent": 26.4}, "ground_state": {"method": "r²SCAN+rVV10", "program": "dft", "energy_above_hull_meV_per_atom": 3, "magnetic_order": "none"}, "notes_on_the_results": {"notes": ["Every transition is moved up by 0.70 eV, which makes the least direct gap 1.53 eV, as in HSE06. The band gap in HSE06 is 1.50 eV, and without phonons nothing is absorbed between the two.", "The transition across r²SCAN+rVV10's least direct gap, at the zone-boundary point k = (1, 0, −0.5), is weak: its Kane energy 2|p|²/m is 0.06 eV, as a mean over polarisations. The first transition at that point whose mean Kane energy is 1 eV or more lies 0.67 eV higher.", "Some polarisation reaches 1 per μm at 1.62 eV, and at 1.81 eV all of them do, a spread of 0.19 eV. The first polarisation lies at 12° from a and the last along b, 90° apart.", "Up to 9 eV, the mean ε₂, smoothed by 0.1 eV, has peaks of 14 at 3.3 eV, 7.9 at 5.1 eV and 4.8 at 6.4 eV.", "Light of 589 nm lies above the direct gap, so the index there is the real part of a complex one, which we haven't tested and which can change fast with the wavelength. The mean index rises by 0.1482 from 656 to 486 nm, for an Abbe number of 22.1, which doesn't count, since the crystal absorbs at or near those wavelengths.", "Sunlight (AM1.5G) offers 28.9 mA/cm² above the band gap of 1.50 eV, of which a film 500 nm thick on a mirror, with no reflection at its front, absorbs 23.9. With only the radiative loss of a perfect absorber with that gap, a film's efficiency would be 26.4%.", "Spin–orbit coupling, which is left out, narrows the band gap by 0.05 eV, but hardly changes the least direct one.", "The remaining notes are on the crystal's structure and ground state.", "In our tests on compounds of Rh, Ir, Pd, Pt or Au with oxygen or a halogen, so narrow a gap in r²SCAN+rVV10 was typically 45 to 65% narrower than HSE06's, which may itself be too wide."]}, "run_times": {"this_property": ["HSE06 single point with band energies (6 atoms, 108 k-points, bands at 9 k-points): 42 s on 16 vCPUs (Intel Xeon).", "r²SCAN+rVV10 single point with independent-particle optics (6 atoms, 240 k-points, 78 bands, k·p interpolation between the k-points): 69 s on 4 vCPUs (Intel Xeon).", "r²SCAN+rVV10 single point with independent-particle optics (6 atoms, 240 k-points, 1 k-point for the optics, 20 empty bands): 24 s on 4 vCPUs (AMD EPYC).", "Together these used 17 vCPU-minutes."]}}